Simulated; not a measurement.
{"formula": "Mg2SeS", "space_group": "P3m1", "property": "band gap under pressure", "method": {"name": "r²SCAN, from cells of slightly less and more volume with the shape and atoms relaxed, at 0 K", "program": "dft", "known_error": "In our tests of r²SCAN on nine mostly stiff crystals without moments, the gap's dE/d ln V was on average 1.0 eV from the measured one and its dE/dP 7 meV per GPa, though a soft crystal's error per GPa can be many times that."}, "notes": ["The remaining notes are on the crystal's structure and ground state.", "The gap in r²SCAN is typically 20 to 30% too narrow, by our tests."], "structure": {"cell": {"a": 4.123, "c": 6.64}, "sites": [["Mg", "1a", 0, 0, 0], ["Mg", "1b", "1/3", "2/3", 0.4769], ["Se", "1a", 0, 0, 0.6111], ["S", "1b", "1/3", "2/3", 0.1073]], "relaxed_in": "r²SCAN", "starting_structure": "a calculated one from the Open Quantum Materials Database"}, "values": {"gap_slope_with_pressure_meV_per_GPa": 85.0, "gap_slope_with_log_volume_eV": -4.6, "least_direct_gap_slope_with_log_volume_eV": -4.6, "hydrostatic_bulk_modulus_GPa": 54.1}, "ground_state": {"method": "r²SCAN", "program": "dft", "energy_above_hull_meV_per_atom": 21, "band_gap_eV": 3.54, "magnetic_order": "none"}, "notes_on_the_results": {"notes": ["With 2% less and more volume (steps of 0.02 in ln V), and the shape and atoms relaxed, the pressure changes by +1.13 and −1.04 GPa, which is a bulk modulus of 54.1 GPa. Each 1% of volume changes a by 0.32% and c by 0.35%.", "The r²SCAN gap changes by +92 meV when squeezed and by −92 meV when stretched, so dE/d ln V is −4.60 eV and dE/dP is 85.0 meV per GPa.", "The gap stays direct, so the least direct gap has nearly the same slope."]}, "run_times": {"this_property": ["r²SCAN relaxation in a fixed cell, 5 runs (4 atoms, 450 k-points): from 14 s (2 steps) to 18 s (4 steps) on 4 vCPUs (AMD EPYC), summing to 78 s.", "r²SCAN single point with band energies, 3 runs (4 atoms, 144 k-points, bands at 46 k-points): 7 to 10 s each on 4 vCPUs (AMD EPYC), summing to 25 s.", "Together these used 6.9 vCPU-minutes."]}}